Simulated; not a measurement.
{"formula": "Cs2CdFe(CN)6", "space_group": "Fm-3m", "property": "orbital make-up of the electronic states", "method": {"name": "r²SCAN, with Löwdin's projections of the states", "program": "our DFT code", "known_error": "In our tests on 61 crystals, our DFT code and VASP agreed within 0.05 eV on a centre and 1 point on a share nine times in ten, but another choice of orbitals often changes a share by 10 to 60% of itself, and typically moves a centre by 0.1 eV, or by 0.3 for an early metal's d and 0.7 for a metal's p."}, "notes": ["Our DFT code projects the states on free atoms' orbitals, made orthogonal by Löwdin's method, and our own script averages over energy, so counts and shares are approximate.", "A shell's centre is the mean energy of the middle 80% of its filled states, over all its element's atoms, and its marks are the means around their 10% and 90% points. Its count includes its share of the bonds, so a formally empty shell has one too.", "What a shell has below the lowest energy that is counted, as in the 2s bands of N, O and F, is left out, so its count can be short.", "In our tests against measurement (in arXiv:1505.05245 and arXiv:2007.11150), r²SCAN put the d states of Zn and Cd 1.6 to 3.2 eV too high.", "Energies are from the valence-band top, and states are counted down to −12 eV, or −17 for Cs 5p and Cd 4d. A shell may have gaps between its marks, so its centre is a mean and needn't be a level. Weight in a distant band can pull a mark far out, and the centre too.", "The shares of the highest filled and the lowest empty state are means over any states that are degenerate with them. Those within 0.3 eV can differ, since a flatter band nearby can outweigh that state.", "The empty d shell of Cs isn't projected on, so the other atoms' shares take in part of that weight.", "These states are calculated without spin–orbit coupling, which would split Cs 5p.", "The remaining notes are on the crystal's structure and ground state.", "The gap in r²SCAN is typically 20 to 30% too narrow, by our tests."], "caution": "Some of these results are doubtful; see the notes after them.", "values": {"filled_shells": {"Cs 5p": {"electrons_per_atom": 6.0, "centre_eV": -7.89, "lower_mark_eV": -8.0, "upper_mark_eV": -7.8}, "Cd 4d": {"electrons_per_atom": 9.9, "centre_eV": -6.78, "lower_mark_eV": -7.9, "upper_mark_eV": -4.1}, "Fe 3d": {"electrons_per_atom": 6.8, "centre_eV": -1.41, "lower_mark_eV": -5.1, "upper_mark_eV": -0.1}, "C 2p": {"electrons_per_atom": 2.5, "centre_eV": -3.88, "lower_mark_eV": -6.7, "upper_mark_eV": -2.5}, "N 2p": {"electrons_per_atom": 3.8, "centre_eV": -3.55, "lower_mark_eV": -6.8, "upper_mark_eV": -1.5}}, "shares_within_0.3_eV_of_the_valence_band_top_percent": {"Fe 3d": 73, "N 2p": 25, "the rest": 1}, "shares_within_0.3_eV_of_the_conduction_band_bottom_percent": {"Fe 3d": 34, "C 2p": 14, "N 2p": 8, "the rest": 44}, "shares_of_the_highest_filled_state_percent": {"Fe 3d": 74, "N 2p": 25, "the rest": 1}, "shares_of_the_lowest_empty_state_percent": {"Fe 3d": 30, "C 2p": 11, "N 2p": 6, "the rest": 54}}, "structure": {"cell": {"a": 10.711}, "sites": [["Cs", "8c", 0.25, 0.25, 0.25], ["Cd", "4a", 0, 0, 0], ["Fe", "4b", 0.5, 0.5, 0.5], ["C", "24e", 0.325, 0, 0], ["N", "24e", 0.216, 0, 0]], "relaxed_in": "r²SCAN", "starting_structure": "a calculated one from the Materials Project"}, "ground_state": {"method": "r²SCAN", "program": "our DFT code", "energy_above_hull_meV_per_atom": 12, "magnetic_order": "none"}, "notes_on_the_results": {"notes": ["The highest energy at which Cs 5p holds most of the states is −7.82 eV, with no empty range between that and the next filled states.", "The rest of the states lies in shells that aren't named, such as most elements' outer s, or in no orbital, as between the atoms. At the conduction-band bottom it is so large that the named shells are a poor description. Most metals' empty p shells aren't projected on, so their neighbours' counts and shares take in part of that weight."]}, "run_times": {"this_property": ["Our DFT code, r²SCAN single point with density of states (16 atoms, 4×4×4 k-mesh, 9×9×9 k-mesh for the density of states): 11 s on 16 vCPUs (AMD EPYC)."]}}